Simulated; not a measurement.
{"formula": "C16H13Br4N", "space_group": "P-1", "property": "electric field gradients and quadrupole couplings", "method": {"name": "r²SCAN+rVV10", "program": "dft", "known_error": "In our tests on 74 crystals, 83 quadrupole couplings of various elements lay typically 10% from the measured ones, and within 25% four times in five, though small ones can be far off."}, "notes": ["The gradients are for atoms at rest. Vzz is the tensor's principal value of largest size. A coupling is the size of eQVzz/h, for the isotope's tabulated quadrupole moment Q (Stone, IAEA, INDC(NDS)-0833, 2021). A site's number counts its element's sites in the structure's order.", "Our tests had no ²H, and no ¹⁴N in a molecule. Where water or a CH₃, NH₃ or NH₄ group turns, a measured coupling is an average, and can be far smaller.", "The remaining notes are on the crystal's structure and ground state.", "In a crystal of molecules, the gap in r²SCAN+rVV10 was typically 35 to 45% narrower than by G₀W₀ in our tests."], "caution": "Some of these results are doubtful; see the notes after them.", "structure": {"cell": {"a": 8.526, "b": 9.502, "c": 11.202, "alpha": 86.84, "beta": 71.37, "gamma": 67.17}, "sites": [["C", "2i", 0.024, 0.299, 0.3671], ["C", "2i", 0.0411, 0.7557, 0.8164], ["C", "2i", 0.0493, 0.6507, 0.729], ["C", "2i", 0.0388, 0.0875, 0.1904], ["C", "2i", 0.1064, 0.1424, 0.3751], ["C", "2i", 0.1126, 0.0376, 0.2868], ["C", "2i", 0.1969, 0.0522, 0.4582], ["C", "2i", 0.231, 0.0887, 0.5631], ["C", "2i", 0.2328, 0.7509, 0.2457], ["C", "2i", 0.2559, 0.897, 0.4158], ["C", "2i", 0.3253, 0.9714, 0.6234], ["C", "2i", 0.3558, 0.7785, 0.4733], ["C", "2i", 0.3541, 0.28, 0.048], ["C", "2i", 0.3902, 0.8181, 0.5769], ["C", "2i", 0.4195, 0.6829, 0.1474], ["C", "2i", 0.4572, 0.7905, 0.0465], ["H", "2i", 0.0187, 0.381, 0.4333], ["H", "2i", 0.0446, 0.009, 0.1212], ["H", "2i", 0.1277, 0.7787, 0.2019], ["H", "2i", 0.1847, 0.2068, 0.5976], ["H", "2i", 0.2122, 0.6689, 0.3156], ["H", "2i", 0.2522, 0.3087, 1.0012], ["H", "2i", 0.3333, 0.3857, 0.0966], ["H", "2i", 0.3302, 0.2021, 0.1203], ["H", "2i", 0.3584, 0.8216, -0.0033], ["H", "2i", 0.4071, 0.6594, 0.4396], ["H", "2i", 0.4328, 0.5771, 0.1028], ["H", "2i", 0.4393, 0.8975, 0.0918], ["H", "2i", 0.4787, 0.3515, 0.8051], ["N", "2i", 0.2013, 0.8901, 0.3136], ["Br", "2i", 0.1282, 0.687, 0.9532], ["Br", "2i", 0.153, 0.4371, 0.7422], ["Br", "2i", 0.3573, 0.0254, 0.772], ["Br", "2i", 0.4685, 0.3423, 0.3471]], "relaxed_in": "r²SCAN+rVV10", "starting_structure": "a measured one from the Crystallography Open Database"}, "values": {"sites": {"C1": {"Vzz_1e21_V_per_m2": 2.13, "asymmetry": 0.22}, "C2": {"Vzz_1e21_V_per_m2": 2.72, "asymmetry": 0.96}, "C3": {"Vzz_1e21_V_per_m2": 2.89, "asymmetry": 0.69}, "C4": {"Vzz_1e21_V_per_m2": 1.58, "asymmetry": 0.33}, "C5": {"Vzz_1e21_V_per_m2": 1.65, "asymmetry": 0.32}, "C6": {"Vzz_1e21_V_per_m2": -2.59, "asymmetry": 0.13}, "C7": {"Vzz_1e21_V_per_m2": 1.64, "asymmetry": 0.37}, "C8": {"Vzz_1e21_V_per_m2": 2.3, "asymmetry": 0.27}, "C9": {"Vzz_1e21_V_per_m2": 3.22, "asymmetry": 0.12}, "C10": {"Vzz_1e21_V_per_m2": -2.57, "asymmetry": 0.13}, "C11": {"Vzz_1e21_V_per_m2": 3.0, "asymmetry": 0.66}, "C12": {"Vzz_1e21_V_per_m2": 1.61, "asymmetry": 0.4}, "C13": {"Vzz_1e21_V_per_m2": 0.53, "asymmetry": 0.5}, "C14": {"Vzz_1e21_V_per_m2": 2.83, "asymmetry": 0.93}, "C15": {"Vzz_1e21_V_per_m2": 0.73, "asymmetry": 0.68}, "C16": {"Vzz_1e21_V_per_m2": -0.55, "asymmetry": 0.89}, "H1": {"Vzz_1e21_V_per_m2": 2.92, "asymmetry": 0.07, "isotope": "2H", "quadrupole_coupling_size_MHz": 0.202, "highest_NQR_line_MHz": 0.155}, "H2": {"Vzz_1e21_V_per_m2": 2.88, "asymmetry": 0.09, "isotope": "2H", "quadrupole_coupling_size_MHz": 0.199, "highest_NQR_line_MHz": 0.154}, "H3": {"Vzz_1e21_V_per_m2": 2.68, "asymmetry": 0.07, "isotope": "2H", "quadrupole_coupling_size_MHz": 0.185, "highest_NQR_line_MHz": 0.142}, "H4": {"Vzz_1e21_V_per_m2": 2.86, "asymmetry": 0.08, "isotope": "2H", "quadrupole_coupling_size_MHz": 0.198, "highest_NQR_line_MHz": 0.152}, "H5": {"Vzz_1e21_V_per_m2": 2.68, "asymmetry": 0.06, "isotope": "2H", "quadrupole_coupling_size_MHz": 0.186, "highest_NQR_line_MHz": 0.142}, "H6": {"Vzz_1e21_V_per_m2": 2.77, "asymmetry": 0.03, "isotope": "2H", "quadrupole_coupling_size_MHz": 0.191, "highest_NQR_line_MHz": 0.145}, "H7": {"Vzz_1e21_V_per_m2": 2.83, "asymmetry": 0.03, "isotope": "2H", "quadrupole_coupling_size_MHz": 0.195, "highest_NQR_line_MHz": 0.148}, "H8": {"Vzz_1e21_V_per_m2": 2.82, "asymmetry": 0.03, "isotope": "2H", "quadrupole_coupling_size_MHz": 0.195, "highest_NQR_line_MHz": 0.147}, "H9": {"Vzz_1e21_V_per_m2": 2.71, "asymmetry": 0.02, "isotope": "2H", "quadrupole_coupling_size_MHz": 0.187, "highest_NQR_line_MHz": 0.142}, "H10": {"Vzz_1e21_V_per_m2": 2.86, "asymmetry": 0.09, "isotope": "2H", "quadrupole_coupling_size_MHz": 0.198, "highest_NQR_line_MHz": 0.153}, "H11": {"Vzz_1e21_V_per_m2": 2.72, "asymmetry": 0.04, "isotope": "2H", "quadrupole_coupling_size_MHz": 0.188, "highest_NQR_line_MHz": 0.143}, "H12": {"Vzz_1e21_V_per_m2": 2.73, "asymmetry": 0.02, "isotope": "2H", "quadrupole_coupling_size_MHz": 0.188, "highest_NQR_line_MHz": 0.142}, "H13": {"Vzz_1e21_V_per_m2": 2.69, "asymmetry": 0.04, "isotope": "2H", "quadrupole_coupling_size_MHz": 0.186, "highest_NQR_line_MHz": 0.141}, "N": {"Vzz_1e21_V_per_m2": -8.32, "asymmetry": 0.02, "isotope": "14N", "quadrupole_coupling_size_MHz": 4.11, "highest_NQR_line_MHz": 3.11}, "Br1": {"Vzz_1e21_V_per_m2": 77.2, "asymmetry": 0.09, "Vzz_axis": "towards a neighbouring C", "isotope": "79Br", "quadrupole_coupling_size_MHz": 576, "highest_NQR_line_MHz": 289}, "Br2": {"Vzz_1e21_V_per_m2": 76.3, "asymmetry": 0.09, "Vzz_axis": "towards a neighbouring C", "isotope": "79Br", "quadrupole_coupling_size_MHz": 569, "highest_NQR_line_MHz": 285}, "Br3": {"Vzz_1e21_V_per_m2": 76.8, "asymmetry": 0.07, "Vzz_axis": "towards a neighbouring C", "isotope": "79Br", "quadrupole_coupling_size_MHz": 573, "highest_NQR_line_MHz": 287}, "Br4": {"Vzz_1e21_V_per_m2": 76.4, "asymmetry": 0.11, "Vzz_axis": "towards a neighbouring C", "isotope": "79Br", "quadrupole_coupling_size_MHz": 570, "highest_NQR_line_MHz": 286}}}, "ground_state": {"method": "r²SCAN+rVV10", "program": "dft", "energy_above_hull_meV_per_atom": 194, "magnetic_order": "none"}, "notes_on_the_results": {"notes": ["By Löwdin's projections, Br1's p orbital along the axis of Vzz holds 1.19 electrons, and the two across it 1.94 each on average; Br3's p orbital along the axis of Vzz holds 1.19 electrons, and the two across it 1.94 each on average; Br4's p orbital along the axis of Vzz holds 1.19 electrons, and the two across it 1.94 each on average. These counts move charge from anions to cations, so they compare only between sites with like neighbours, and to about 0.03 electron. In our tests such counts followed large changes of a gradient, but not always those of about 10%.", "Where the asymmetry is near 1, Vzz's sign and axis say little."]}, "run_times": {"this_property": ["r²SCAN+rVV10 single point with electric field gradients (68 atoms, 60 k-points): 61 s on 16 vCPUs (Intel Xeon).", "r²SCAN+rVV10 single point (68 atoms, 60 k-points): 99 s on 16 vCPUs (Intel Xeon).", "Together these used 43 vCPU-minutes."]}}